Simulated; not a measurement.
{"material": "amorphous SiO₂/largely crystalline HfO₂ with an oxide layer of 50% Ca and 50% Ga", "family": "dipole layers between amorphous silica and largely crystalline hafnia", "design": {"dopant": "Ca", "codopant": "Ga", "share": 50}, "added_cations_1e14_per_cm2": {"Ca": 3.63, "Ga": 3.63}, "method": "Learned potentials made this structure. NEP89 quenched the two films, and PET-MAD relaxed them, and then, with every mass set to 25 u, melted the middle of the stack at 5000 K, held it at 3200 K for 4.5 ps, cooled it to 1400 K in 9 ps and then to 100 K, and relaxed it. r²SCAN at 500 eV (PAW, Γ point, dipole correction) then relaxed it for up to 12 steps, towards 0.12 eV/Å. Atoms tagged 0 stayed where the potentials put them, and those tagged 2 moved as one body. The undoped stacks' and crystalline oxides' values were calculated beforehand in the DFT code, with the same PAW files. A threshold shift is the vacuum step of a blank, which is the same stack with a layer of HfO₂, less this stack's.", "check_against_measurements": "This method missed its check: for six elements, differences between mean shifts were 0.32 V off, where 0.25 was allowed and predicting no change gives 0.44. That supports a large change's direction, and not its size. The other quantities are unchecked. No measured shift was compared for Ca. No measured shift was compared for Ga.", "limits": "There is no silicon channel, gate metal or fixed charge, and the layer was put at the interface by hand. The potentials have no explicit long-range electrostatics. PET-MAD's energies favour large dipoles more than r²SCAN's do, so it probably exaggerates differences between layers. The slab's free faces can set its gap. The melt's height is fixed by an assumed volume for each oxide, which the added thickness mostly repeats.", "note": "This is one small glass. Its step scatters from glass to glass by 0.6 to 1.2 V, depending on the layer, so only the mean of many is a prediction. A state's shares are as the DFT code divides it among the atoms, and another division would give other shares.", "zero_of_the_shifts": "The blank only adds HfO₂ to HfO₂, which should shift nothing, yet its vacuum step lies 0.26 ± 0.05 V from that of the stack with no layer, for an unknown cause. So the zero of these shifts is unsure by about that much, and those from the blank were mostly more negative than the measured ones.", "threshold_shift_of_all_cells_V": {"mean": -0.454, "standard_error": 0.081, "cells": 127, "mean_from_the_stack_with_no_layer": -0.193}, "r2SCAN": {"vacuum_step_hafnia_less_silica_eV": 0.022, "slab_gap_eV": 3.77, "highest_filled_state_shares": {"O": 0.95, "Si": 0.0, "Hf": 0.04, "Ca": 0.0, "Ga": 0.0}, "lowest_empty_state_shares": {"O": 0.64, "Si": 0.11, "Hf": 0.05, "Ca": 0.09, "Ga": 0.1}, "threshold_shift_V": -1.444, "largest_force_left_eV_per_angstrom": 0.045, "dopants": {"Ca": {"effective_coordination_number": 4.28, "oxygen_bond_angstrom": 2.329, "share_of_its_oxygens_on_Si": 0.56, "share_of_its_oxygens_on_Hf": 0.44}, "Ga": {"effective_coordination_number": 4.12, "oxygen_bond_angstrom": 1.861, "share_of_its_oxygens_on_Si": 0.36, "share_of_its_oxygens_on_Hf": 0.5}}, "Si_O_Si_bridges": 43, "oxygens_on_one_Si": 10, "O_O_bonds": 0}, "structure_from_the_learned_potentials": {"cell_angstrom": [10.5, 10.5, 29.0], "elements": "O O Si O O O O O O Si Si O Si Si Si O O O Si O O O Si O O O Si Si O O Si O O O Si O Si O O Si O O O O O Si O Si O Si Si O O Si Si Si O O O O O Si O O O O Si Si O O O O Hf Hf O Hf O O Hf O Hf O O Hf Hf O Hf O Hf O O O O O O Hf O O O O O Hf O Hf O O Hf Hf O O Hf O O O O O O O O O Hf O O O O Hf O O Hf Hf Hf O O Hf O Hf Hf O O O O O Hf O Ca O O Ca O O O Ca O Ga Ga O O O Ga Ga O Ca", "tags": "100001000111110101000100000111101001000111011101100111001001000100101010111212121111222121222211111122111121212122212122121122121111222222221122111111111111111111", "positions_angstrom": [[5.241, 4.474, 10.381], [2.27, 1.735, 8.598], [4.449, 5.534, 6.4], [8.019, 7.15, 5.408], [8.524, 3.012, 6.632], [9.239, 6.492, 9.906], [5.318, 6.712, 5.66], [0.569, 9.319, 8.848], [6.514, 10.289, 7.898], [3.059, 0.796, 9.745], [2.075, 7.414, 11.94], [5.794, 8.412, 9.862], [1.24, 1.915, 11.873], [5.411, 0.379, 11.719], [6.81, 8.898, 8.716], [2.075, 0.83, 11.03], [5.598, 1.404, 6.035], [8.329, 9.099, 9.398], [6.651, 0.181, 6.3], [6.735, 7.722, 7.606], [9.37, 0.597, 8.052], [8.673, 4.0, 11.44], [8.494, 4.187, 7.745], [1.124, 5.967, 8.523], [9.398, 8.479, 7.099], [2.342, 7.92, 7.377], [1.857, 1.486, 7.01], [9.9, 3.732, 10.376], [2.043, 3.243, 12.299], [1.813, 6.007, 12.71], [8.513, 6.017, 15.168], [7.057, 4.287, 8.445], [4.066, 4.851, 12.76], [2.818, 5.676, 6.306], [5.484, 4.293, 8.79], [9.599, 9.321, 12.708], [4.62, 2.615, 6.533], [8.17, 0.663, 5.863], [8.886, 5.684, 7.329], [4.974, 7.982, 11.194], [2.013, 8.635, 12.956], [5.86, 6.696, 11.791], [1.88, 10.378, 6.778], [3.491, 7.361, 11.103], [10.486, 2.292, 10.852], [0.298, 6.241, 9.895], [4.791, 5.529, 7.996], [2.496, 4.599, 13.089], [4.899, 9.319, 12.087], [1.972, 9.331, 8.012], [1.638, 6.504, 7.057], [0.497, 1.106, 13.029], [5.221, 1.113, 13.181], [5.378, 5.099, 11.869], [9.27, 1.555, 6.728], [6.573, 7.714, 5.986], [0.927, 7.446, 10.802], [0.367, 1.914, 6.451], [4.869, 4.063, 5.801], [8.587, 4.713, 14.135], [4.868, 2.918, 8.134], [9.285, 6.987, 6.446], [3.149, 9.836, 9.004], [6.478, 4.336, 12.764], [9.59, 3.572, 8.773], [6.321, 9.27, 5.513], [8.001, 3.817, 12.917], [9.541, 9.507, 8.355], [4.494, 1.019, 10.474], [3.066, 2.214, 6.213], [0.557, 4.802, 10.643], [0.346, 6.641, 6.055], [4.8, 4.188, 19.445], [8.18, 4.148, 19.352], [10.176, 0.249, 19.993], [3.105, 0.682, 22.055], [6.519, 0.402, 19.856], [8.354, 9.774, 21.576], [4.906, 9.481, 19.408], [6.603, 7.369, 23.589], [0.747, 0.828, 16.141], [8.17, 0.457, 17.788], [9.962, 3.224, 19.398], [6.587, 1.668, 18.002], [10.104, 5.93, 22.066], [3.1, 4.556, 23.54], [8.358, 3.265, 23.162], [9.899, 5.824, 16.062], [4.856, 8.517, 23.16], [6.853, 8.453, 19.117], [1.356, 7.046, 21.774], [4.853, 1.8, 21.769], [4.855, 7.048, 21.771], [3.102, 9.806, 23.523], [6.047, 1.792, 15.8], [8.406, 9.854, 19.386], [8.403, 5.954, 18.35], [6.917, 0.33, 11.254], [9.865, 8.487, 18.848], [10.24, 9.754, 15.24], [10.103, 7.368, 23.589], [3.105, 5.929, 22.066], [1.556, 0.145, 17.867], [1.177, 4.136, 19.588], [3.165, 0.447, 19.933], [1.954, 2.501, 16.881], [6.604, 5.932, 22.063], [3.174, 1.571, 18.27], [10.108, 2.115, 23.583], [10.447, 5.826, 19.93], [8.355, 8.52, 23.161], [7.588, 3.384, 17.547], [8.36, 4.524, 21.583], [1.359, 1.8, 21.764], [1.35, 9.771, 21.576], [6.522, 3.018, 19.748], [6.607, 9.812, 23.532], [2.923, 3.089, 19.587], [4.86, 9.772, 21.577], [10.109, 4.558, 23.54], [1.261, 9.432, 19.439], [3.104, 2.112, 23.589], [6.428, 5.642, 19.888], [1.164, 5.013, 17.761], [4.85, 4.522, 21.584], [4.854, 3.265, 23.164], [7.148, 9.981, 14.532], [6.605, 4.558, 23.534], [0.823, 4.014, 16.026], [6.48, 6.698, 18.107], [10.313, 6.633, 18.098], [1.578, 7.702, 18.065], [8.353, 7.048, 21.772], [10.106, 0.68, 22.056], [6.604, 2.118, 23.585], [1.355, 8.515, 23.161], [6.604, 0.683, 22.057], [3.107, 7.366, 23.592], [10.104, 9.81, 23.531], [8.356, 1.799, 21.769], [2.181, 4.378, 14.649], [5.02, 5.326, 17.778], [1.357, 3.264, 23.162], [1.355, 4.52, 21.581], [8.939, 0.734, 11.728], [4.704, 7.869, 18.025], [3.133, 5.626, 19.858], [4.431, 0.04, 15.182], [2.184, 0.226, 14.951], [10.225, 2.472, 15.637], [3.108, 8.519, 19.921], [5.88, 4.072, 16.116], [8.044, 2.253, 13.306], [3.18, 7.083, 18.736], [8.719, 9.142, 14.375], [8.578, 7.302, 14.168], [4.763, 2.786, 17.878], [4.724, 0.215, 17.758], [6.815, 1.249, 14.241], [0.861, 9.86, 13.622], [7.143, 6.101, 16.058], [8.56, 7.586, 11.652]]}, "structure_after_r2SCAN": {"cell_angstrom": [10.5, 10.5, 29.0], "elements": "O O Si O O O O O O Si Si O Si Si Si O O O Si O O O Si O O O Si Si O O Si O O O Si O Si O O Si O O O O O Si O Si O Si Si O O Si Si Si O O O O O Si O O O O Si Si O O O O Hf Hf O Hf O O Hf O Hf O O Hf Hf O Hf O Hf O O O O O O Hf O O O O O Hf O Hf O O Hf Hf O O Hf O O O O O O O O O Hf O O O O Hf O O Hf Hf Hf O O Hf O Hf Hf O O O O O Hf O Ca O O Ca O O O Ca O Ga Ga O O O Ga Ga O Ca", "tags": "100001000111110101000100000111101001000111011101100111001001000100101010111212121111222121222211111122111121212122212122121122121111222222221122111111111111111111", "positions_angstrom": [[5.244, 4.459, 10.373], [2.27, 1.735, 8.598], [4.449, 5.534, 6.4], [8.019, 7.15, 5.408], [8.524, 3.012, 6.632], [9.227, 6.479, 9.87], [5.318, 6.712, 5.66], [0.569, 9.319, 8.848], [6.514, 10.289, 7.898], [3.088, 0.798, 9.724], [2.088, 7.369, 11.898], [5.807, 8.348, 9.837], [1.27, 1.873, 11.825], [5.429, 0.338, 11.621], [6.81, 8.898, 8.716], [2.144, 0.787, 11.029], [5.598, 1.404, 6.035], [8.331, 9.09, 9.382], [6.651, 0.181, 6.3], [6.735, 7.722, 7.606], [9.37, 0.597, 8.052], [8.647, 3.865, 11.326], [8.494, 4.187, 7.745], [1.124, 5.967, 8.523], [9.398, 8.479, 7.099], [2.342, 7.92, 7.377], [1.857, 1.486, 7.01], [9.933, 3.681, 10.35], [2.074, 3.208, 12.215], [1.856, 5.956, 12.658], [8.543, 5.914, 14.976], [7.057, 4.287, 8.445], [4.103, 4.79, 12.76], [2.818, 5.676, 6.306], [5.484, 4.293, 8.79], [9.631, 9.277, 12.576], [4.62, 2.615, 6.533], [8.17, 0.663, 5.863], [8.886, 5.684, 7.329], [4.96, 7.94, 11.159], [2.054, 8.589, 12.912], [5.845, 6.669, 11.788], [1.88, 10.378, 6.778], [3.489, 7.308, 11.032], [10.558, 2.243, 10.759], [0.283, 6.223, 9.891], [4.791, 5.529, 7.996], [2.525, 4.543, 13.036], [4.864, 9.3, 12.003], [1.972, 9.331, 8.012], [1.638, 6.504, 7.057], [0.474, 1.06, 12.936], [5.234, 1.082, 13.06], [5.399, 5.066, 11.865], [9.27, 1.555, 6.728], [6.573, 7.714, 5.986], [0.927, 7.421, 10.779], [0.367, 1.914, 6.451], [4.869, 4.063, 5.801], [8.714, 4.62, 13.95], [4.868, 2.918, 8.134], [9.285, 6.987, 6.446], [3.149, 9.836, 9.004], [6.517, 4.296, 12.726], [9.59, 3.572, 8.773], [6.321, 9.27, 5.513], [8.021, 3.712, 12.817], [9.541, 9.507, 8.355], [4.547, 1.027, 10.381], [3.066, 2.214, 6.213], [0.539, 4.79, 10.644], [0.346, 6.641, 6.055], [4.802, 4.029, 19.21], [8.19, 4.006, 19.106], [10.178, 0.089, 19.741], [3.11, 0.502, 21.804], [6.52, 0.243, 19.599], [8.36, 9.594, 21.325], [4.905, 9.315, 19.158], [6.609, 7.189, 23.339], [0.67, 0.762, 16.031], [8.195, 0.32, 17.537], [9.973, 3.068, 19.084], [6.595, 1.52, 17.787], [10.11, 5.75, 21.815], [3.106, 4.376, 23.289], [8.363, 3.085, 22.912], [9.92, 5.741, 15.871], [4.861, 8.337, 22.91], [6.855, 8.307, 18.846], [1.361, 6.866, 21.523], [4.858, 1.62, 21.519], [4.86, 6.868, 21.521], [3.108, 9.626, 23.272], [6.034, 1.629, 15.638], [8.408, 9.706, 19.145], [8.404, 5.811, 18.111], [6.93, 0.224, 11.144], [9.853, 8.342, 18.612], [10.236, 9.645, 15.127], [10.108, 7.188, 23.338], [3.11, 5.749, 21.816], [1.569, 0.003, 17.668], [1.189, 3.964, 19.342], [3.196, 0.282, 19.692], [1.851, 2.408, 16.789], [6.609, 5.752, 21.812], [3.168, 1.419, 18.063], [10.114, 1.935, 23.332], [10.432, 5.643, 19.702], [8.36, 8.34, 22.91], [7.576, 3.248, 17.302], [8.365, 4.344, 21.332], [1.364, 1.62, 21.513], [1.355, 9.591, 21.325], [6.537, 2.86, 19.508], [6.612, 9.632, 23.282], [2.94, 2.925, 19.384], [4.865, 9.592, 21.326], [10.115, 4.378, 23.29], [1.264, 9.267, 19.21], [3.11, 1.932, 23.339], [6.432, 5.48, 19.64], [1.195, 4.923, 17.562], [4.855, 4.342, 21.333], [4.859, 3.085, 22.914], [7.146, 9.834, 14.299], [6.61, 4.378, 23.284], [0.776, 3.917, 15.873], [6.484, 6.542, 17.874], [10.311, 6.5, 17.904], [1.574, 7.572, 17.852], [8.358, 6.868, 21.521], [10.112, 0.5, 21.806], [6.61, 1.938, 23.335], [1.36, 8.335, 22.91], [6.61, 0.503, 21.807], [3.112, 7.186, 23.341], [10.109, 9.63, 23.28], [8.361, 1.619, 21.519], [2.208, 4.276, 14.577], [5.028, 5.172, 17.539], [1.363, 3.084, 22.911], [1.36, 4.34, 21.33], [8.963, 0.686, 11.614], [4.701, 7.708, 17.779], [3.14, 5.467, 19.608], [4.389, -0.071, 15.072], [2.142, 0.202, 14.832], [10.176, 2.39, 15.445], [3.122, 8.355, 19.68], [5.852, 3.918, 15.902], [8.035, 2.151, 13.187], [3.176, 6.923, 18.488], [8.748, 9.046, 14.239], [8.602, 7.208, 13.99], [4.754, 2.631, 17.647], [4.708, 0.052, 17.502], [6.828, 1.11, 14.108], [0.878, 9.815, 13.539], [7.15, 5.956, 15.812], [8.496, 7.593, 11.58]]}, "run_times": ["melt and quench of 2 cells with the learned potential PET-MAD, 64 runs (162 atoms): 1,924 to 5,153 s each on 4 vCPUs (AMD EPYC, Intel Xeon).", "r²SCAN relaxation, 127 runs (162 atoms): 104 to 951 s each on 16 vCPUs (AMD EPYC, Intel Xeon).", "HSE06 single point, 4 runs (162 atoms): 453 to 1,264 s each on 16 vCPUs (AMD EPYC, Intel Xeon)."]}